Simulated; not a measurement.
{"formula": "RbNaIn2Br4", "space_group": "P2/m", "property": "relaxed structure and formation energy", "method": {"name": "r²SCAN+rVV10", "program": "dft"}, "notes": ["A learned potential took the relaxation's first steps, and DFT finished it. No distortion of lower symmetry was looked for, except any that an order of spins or orbitals brings, so the crystal may be unstable against one.", "The hull is built from a list of measured and predicted phases of these elements, in the same method. Most of those were relaxed by a learned potential and then loosely by DFT, which in a few left the potential's cell as it was.", "A label such as In1 counts that element's sites, in the structure's order.", "The formation energy is relative to bcc Rb, bcc Na, fcc In and solid Br₂.", "Our list of phases has no other structure of this formula, so none was compared.", "The gap of a halide in r²SCAN+rVV10 is typically 25 to 35% too narrow, by our tests."], "structure": {"cell": {"a": 7.927, "b": 4.547, "c": 8.077, "beta": 108.84}, "sites": [["Rb", "1a", 0, 0, 0], ["Na", "1e", 0.5, 0.5, 0], ["In", "1f", 0, 0.5, 0.5], ["In", "1g", 0.5, 0, 0.5], ["Br", "2m", 0.2731, 0, 0.7682], ["Br", "2n", 0.2691, 0.5, 0.2414]], "relaxed_in": "r²SCAN+rVV10", "before_relaxation": {"source": "a calculated one from the Alexandria database", "space_group": "P2/m", "cell": {"a": 8.124, "b": 4.691, "c": 8.156, "beta": 109.31}, "sites": [["Rb", "1a", 0, 0, 0], ["Na", "1e", 0.5, 0.5, 0], ["In", "1f", 0, 0.5, 0.5], ["In", "1g", 0.5, 0, 0.5], ["Br", "2m", 0.2686, 0, 0.7632], ["Br", "2n", 0.2695, 0.5, 0.2423]]}}, "values": {"formation_energy_eV_per_atom": -1.241, "energy_above_hull_meV_per_atom": 83, "cohesive_energy_eV_per_atom": 2.89, "band_gap_eV": 2.4, "gap_is_direct": false, "least_direct_gap_eV": 2.45, "density_g_per_cm3": 3.96, "volume_Å3_per_atom": 34.44, "magnetic_order": "none", "dimensions_of_bonding": 3, "is_polar": false, "nearest_neighbours_Å": {"Na–Br": 3.07, "In–Br": 3.23, "Rb–Br": 3.29}, "neighbours": {"Rb": "6 Br at 3.29 Å [RbBr₆ octahedron, angles 85 to 95°]", "Na": "6 Br (2 at 3.07 and 4 at 3.12 Å) [NaBr₆ octahedron, angles 86 to 94°]", "In1": "6 Br (4 at 3.39 and 2 at 3.43 Å) [InBr₆ octahedron, angles 84 to 96°]", "In2": "6 Br at 3.23 Å [InBr₆ octahedron, angles 84 to 96°]", "Br1": "2 Na at 3.12 Å, 3 In (1 at 3.23 and 2 at 3.39 Å) and 1 Rb at 3.29 Å", "Br2": "1 Na at 3.07 Å, 3 In (2 at 3.23 and 1 at 3.43 Å) and 2 Rb at 3.29 Å"}, "lowest_mixture_of_other_formulas": [{"formula": "RbInBr3", "space_group": "P-3", "share_of_atoms": 0.625, "formation_energy_eV_per_atom": -1.4, "structure_is_by_analogy": true}, {"formula": "NaBr", "space_group": "Fm-3m", "share_of_atoms": 0.25, "formation_energy_eV_per_atom": -1.8, "structure_is_from": "the Materials Project"}, {"formula": "In", "share_of_atoms": 0.125}], "energy_above_that_mixture_meV_per_atom": 83}, "notes_on_the_results": {"notes": ["Through its 6 Br, Na shares edges with 2 Na and 6 In, and corners with 6 In. Through its 6 Br, In1 shares edges with 2 Na and 6 In, and corners with 6 Na. Through its 6 Br, In2 shares edges with 4 Na and 6 In. That count leaves out Rb.", "No moments survive from a start with parallel spins.", "The band gap is indirect, from the zone-boundary point k = (0.5, 0.5, 0) to the zone-boundary point k = (0.5, 0.5, −0.5). The least direct gap lies at the zone-boundary point k = (0, 0, 0.5). Here k is in the reciprocal axes of the conventional cell."], "on_the_method": {"known_error": "On compounds with a large volume per atom in our tests, it missed measured formation enthalpies by 0.06 eV per atom and volumes by 1.7% on average. Its competing phases and elements may have used any of our builds. Put on one zero, their energies agreed within 0.13 meV per atom in nine of ten, but about one magnetic run in fifty ended in another state."}}, "run_times": {"relaxation_and_ground_state": ["The learned potential PET-MAD, first guess at the structure, which DFT may not use (8 atoms): 12 s on 4 vCPUs (AMD EPYC).", "r²SCAN+rVV10 single point (8 atoms, 32 k-points, spin-polarised): 15 s on 4 vCPUs (Intel Xeon).", "r²SCAN+rVV10 relaxation (8 atoms, 32 k-points, 6 steps): 26 s on 4 vCPUs (Intel Xeon).", "r²SCAN+rVV10 relaxation (8 atoms, 128 k-points, 2 steps): 4 s on 16 vCPUs (AMD EPYC).", "r²SCAN+rVV10 single point with band energies (8 atoms, 32 k-points, bands at 96 k-points): 7 s on 16 vCPUs (Intel Xeon).", "r²SCAN+rVV10 single point with band energies (8 atoms, 32 k-points, bands at 49 k-points): 17 s on 4 vCPUs (Intel Xeon).", "Together these used 7.6 vCPU-minutes."]}}